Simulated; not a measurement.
{"formula": "C11H7N", "space_group": "P2_1", "property": "Bader charges", "method": {"name": "r²SCAN+rVV10, with Bader's analysis of the density", "program": "our DFT code", "known_error": "In our tests on over 100 crystals, our DFT code's and VASP's mean charges of an element differed by 0.01 e in the median, and by about 0.3 e at most, in perchlorates, where our DFT code's match a calculation with all the electrons."}, "notes": ["Sites are numbered by element in the order of the structure's list, and are given only where an element's atoms differ by 0.05 e or more.", "A Bader charge is not an oxidation state: in a salt it's usually smaller, and in an alloy it also counts how the atoms share the space.", "Our own script averages the atoms' charges, and gives any maximum of the density on a bond between two like atoms of a non-metal or metalloid to those atoms.", "The remaining notes are on the crystal's structure and ground state.", "In a crystal of molecules, the gap in r²SCAN+rVV10 was typically 35 to 45% narrower than by G₀W₀ in our tests."], "values": {"mean_charges_e": {"C": 0.07, "H": 0.07, "N": -1.29}, "charges_of_unlike_sites_e": {"C1": 0.91, "C2": -0.01, "C3": -0.03, "C4": 0.08, "C5": -0.04, "C6": 0.0, "C7": 0.0, "C8": -0.03, "C9": -0.03, "C10": -0.02, "C11": -0.05}, "mean_basin_volumes_Å3": {"C": 10.5, "H": 6.3, "N": 23.7}}, "structure": {"cell": {"a": 3.836, "b": 13.441, "c": 7.294, "beta": 100.04}, "sites": [["C", "2a", -0.0007, 0, 0.2441], ["C", "2a", 0.0345, 0.5451, 0.0794], ["C", "2a", 0.0304, 0.1117, 0.7826], ["C", "2a", 0.0834, 0.0665, 0.1067], ["C", "2a", 0.211, 0.1988, 0.831], ["C", "2a", 0.2764, 0.1554, 0.162], ["C", "2a", 0.3389, 0.2224, 0.0195], ["C", "2a", 0.3552, 0.8334, 0.7446], ["C", "2a", 0.4037, 0.1794, 0.3498], ["C", "2a", 0.4175, 0.7669, 0.6047], ["C", "2a", 0.4723, 0.8113, 0.9287], ["H", "2a", 0.0666, 0.5937, 0.3622], ["H", "2a", 0.1821, 0.4773, 0.1175], ["H", "2a", 0.2104, 0.9012, 0.7034], ["H", "2a", 0.2564, 0.2516, 0.7251], ["H", "2a", 0.3204, 0.7863, 0.4607], ["H", "2a", 0.358, 0.1278, 0.4574], ["H", "2a", 0.4229, 0.8614, 0.0383], ["N", "2a", 0.0775, 0.4465, 0.6448]], "relaxed_in": "r²SCAN+rVV10", "starting_structure": "a measured one from the Crystallography Open Database"}, "ground_state": {"method": "r²SCAN+rVV10", "program": "our DFT code", "energy_above_hull_meV_per_atom": 208, "magnetic_order": "none"}, "run_times": {"this_property": ["Our DFT code, r²SCAN+rVV10 single point with Bader charges (38 atoms, 112 k-points): 13 s on 16 vCPUs (AMD EPYC)."]}}